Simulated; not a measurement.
{"formula": "Na3VSi4O11·H2O", "space_group": "P-1", "property": "Bader charges", "method": {"name": "r²SCAN+U (U = 1 eV on V), with Bader's analysis of the density", "program": "our DFT code", "known_error": "In our tests on over 100 crystals, our DFT code's and VASP's mean charges of an element differed by 0.01 e in the median, and by about 0.3 e at most, in perchlorates, where our DFT code's match a calculation with all the electrons."}, "notes": ["Sites are numbered by element in the order of the structure's list, and are given only where an element's atoms differ by 0.05 e or more.", "A Bader charge is not an oxidation state: in a salt it's usually smaller, and in an alloy it also counts how the atoms share the space.", "Our own script averages the atoms' charges, and gives any maximum of the density on a bond between two like atoms of a non-metal or metalloid to those atoms.", "The remaining notes are on the crystal's structure and ground state.", "In our tests on oxides, the gap in r²SCAN with a U missed measured ones by 0.5 eV on average, and was about as often too wide as too narrow.", "r²SCAN+U can choose the wrong magnetic order, or give one to a crystal that really has none."], "caution": "The crystal's structure or ground state is in some doubt; see the notes after the results.", "values": {"mean_charges_e": {"Na": 0.9, "V": 2.03, "H": 0.62, "Si": 3.33, "O": -1.61}, "charges_of_unlike_sites_e": {"O1": -1.58, "O2": -1.7, "O3": -1.6, "O4": -1.7, "O5": -1.57, "O6": -1.57, "O7": -1.69, "O8": -1.29, "O9": -1.7, "O10": -1.58, "O11": -1.58, "O12": -1.71}, "mean_basin_volumes_Å3": {"Na": 8.9, "V": 8.0, "H": 2.0, "Si": 2.8, "O": 17.1}}, "structure": {"cell": {"a": 7.501, "b": 8.685, "c": 9.053, "alpha": 62.59, "beta": 83.56, "gamma": 88.32}, "sites": [["Na", "2i", 0.1324, 0.6015, 0.1761], ["Na", "2i", 0.1583, 0.1477, 0.5769], ["Na", "2i", 0.3539, 0.2613, 0.8737], ["V", "1a", 0, 0, 0], ["V", "1e", 0.5, 0.5, 0], ["H", "2i", 0.2982, 0.524, 0.4636], ["H", "2i", 0.3987, 0.436, 0.3615], ["Si", "2i", 0.1019, 0.2528, 0.1709], ["Si", "2i", 0.2364, 0.9085, 0.3049], ["Si", "2i", 0.2801, 0.7093, 0.6796], ["Si", "2i", 0.3854, 0.907, 0.8462], ["O", "2i", 0.0576, 0.2128, 0.0223], ["O", "2i", 0.0696, 0.6646, 0.761], ["O", "2i", 0.1023, 0.8378, 0.2254], ["O", "2i", 0.139, 0.0654, 0.3381], ["O", "2i", 0.2332, 0.0328, 0.8629], ["O", "2i", 0.2694, 0.3816, 0.1213], ["O", "2i", 0.2816, 0.7505, 0.484], ["O", "2i", 0.2869, 0.4311, 0.4339], ["O", "2i", 0.346, 0.8887, 0.678], ["O", "2i", 0.4, 0.7178, 0.9991], ["O", "2i", 0.4084, 0.5519, 0.7693], ["O", "2i", 0.4255, 0.9847, 0.1893]], "relaxed_in": "r²SCAN+U (U = 1 eV on V)", "starting_structure": "a calculated one from the Materials Project"}, "ground_state": {"method": "r²SCAN+U", "program": "our DFT code", "energy_above_hull_meV_per_atom": 4, "magnetic_order": "ferromagnetic", "kind_of_order_is_decided_in_this_method": false}, "notes_on_the_results": {"notes": ["The remaining notes are on the crystal's structure and ground state.", "The magnetic order is undecided, since the lowest states are too close to rank with confidence."]}, "run_times": {"this_property": ["Our DFT code, r²SCAN+U single point with Bader charges (44 atoms, 96 k-points, spin-polarised): 3.8 min on 16 vCPUs (Intel Xeon)."]}}